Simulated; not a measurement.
{"formula": "Rb3In(OH)6", "space_group": "R-3c", "property": "spin–orbit splittings at the band edges", "method": {"name": "r²SCAN with spin–orbit coupling", "program": "dft", "known_error": "In our tests on 11 semiconductors with no atom heavier than tellurium, r²SCAN's split-off energies were typically 5% under the measured ones (in Carrier and Wei, arXiv:cond-mat/0403409), while its gaps are usually too narrow, and its spin splittings have had only one test against measurement (Sakano et al., arXiv:1205.3005)."}, "notes": ["The bands, and so the gap, were made self-consistent with spin–orbit coupling, with no atom moved.", "The crystal has an inversion, which with time reversal keeps every level twofold, so no band's spins are split.", "Coordinates of k are in the reciprocal axes of the conventional cell.", "The remaining notes are on the crystal's structure and ground state.", "The gap in r²SCAN is typically 20 to 30% too narrow, by our tests."], "structure": {"cell": {"a": 11.394, "c": 11.565}, "sites": [["Rb", "18e", 0.3784, 0, 0.25], ["In", "6b", 0, 0, 0], ["O", "36f", 0.0136, 0.1627, 0.3896], ["H", "36f", 0.0557, 0.1559, 0.3197]], "relaxed_in": "r²SCAN", "starting_structure": "a guess, made by putting other elements into another crystal's structure, and relaxing or resizing it with learned potentials"}, "values": {"r²SCAN_gap_without_the_coupling_eV": 3.82, "r²SCAN_gap_with_the_coupling_eV": 3.82, "valence_top_at": "zone-boundary point k = (0.5, 0.5, 0)", "conduction_bottom_at": "Γ", "valence_spin_splitting_meV": 0, "valence_spin_splitting_coefficient_α_eV_Å": 0, "conduction_spin_splitting_meV": 0, "conduction_spin_splitting_coefficient_α_eV_Å": 0}, "ground_state": {"method": "r²SCAN", "program": "dft", "energy_above_hull_meV_per_atom": 0, "magnetic_order": "none"}, "notes_on_the_results": {"notes": ["Without the coupling, neither edge is a threefold level that lies clear of the other bands, so no split-off energy is given."]}, "run_times": {"this_property": ["r²SCAN+SOC single point with band energies (32 atoms, 3×3×3 k-mesh, with a search for the band edges over many further k-points): 15 s on 16 vCPUs (AMD EPYC)."]}}